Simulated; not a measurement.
{"formula": "CuBSeS", "space_group": "Cc", "property": "phonon-limited carrier mobility", "of": {"carriers": "holes"}, "method": {"name": "Iterated Boltzmann equation with all phonons and electron–phonon matrix elements in PBEsol at the structure given, dipoles and quadrupoles included, on bands that our own script fitted to HSE06's, with spin–orbit coupling in the bands but not in the permittivities", "program": "ABINIT 10.8.3, and our DFT code for HSE06's bands", "known_error": "It leaves out defects, dopants and two-phonon scattering, and in our tests on ten mobilities it gave 0.7 to 3.2 times the measured value, and typically 1.7 times."}, "notes": ["The conductivity mass is the harmonic mean over three axes.", "Values without an axis are means over directions.", "The remaining notes are on the crystal's structure and ground state.", "r²SCAN puts Cu's and Ag's filled d levels too high, so such a compound's gap is typically 0.6 to 1.1 eV too narrow, and can close."], "caution": "Some of these results are doubtful; see the notes after them.", "structure": {"cell": {"a": 7.272, "b": 7.271, "c": 5.847, "beta": 127.09}, "sites": [["Cu", "4a", 0, 0.1372, 0], ["B", "4a", 0.0228, 0.385, 0.5012], ["Se", "4a", 0.1649, 0.1478, 0.7501], ["S", "4a", 0.1161, 0.4019, 0.2517]], "relaxed_in": "r²SCAN", "starting_structure": "a calculated one from the Open Quantum Materials Database"}, "values": {"drift_mobility_300K_cm2_per_V_s": 690, "principal_drift_mobility_300K_cm2_per_V_s": [260, 460, 1300], "weighted_mobility_300K_cm2_per_V_s": 330, "diffusion_coefficient_300K_cm2_per_s": 18, "momentum_relaxation_time_300K_fs": 170, "acoustic_branches_share_of_resistance_to_nearest_5_percent": null, "conductivity_mass_300K_in_electron_masses": 0.43, "principal_conductivity_mass_300K_in_electron_masses": [0.2, 0.72, 1.7], "density_of_states_mass_of_all_valleys_300K_in_electron_masses": 0.61, "effective_density_of_states_300K_1e19_per_cm3": 1.2, "modelled_seebeck_coefficient_at_1e18_per_cm3_300K_microvolt_per_K": 380, "modelled_highest_power_factor_300K_microwatt_per_cm_K2": 34, "electronic_permittivity": 7.9, "static_permittivity": 9.0, "highest_phonon_energy_meV": 81}, "ground_state": {"method": "r²SCAN", "program": "our DFT code", "energy_above_hull_meV_per_atom": 35, "magnetic_order": "none"}, "notes_on_the_results": {"notes": ["Along at least one direction, the mobility isn't converged.", "The power factor isn't converged with the carriers' mesh of wavevectors.", "Se and S are ordered here on sites with like surroundings, over which a real sample may mix them at random. The mobility is the ordered model's. Order can split the bands' edges, and scattering by disorder is left out, so the disordered alloy's may be several times lower.", "The holes lie in one valley at Γ.", "The acoustic phonons (the three lowest branches) cause about 5% of the resistance, as found by a run with them alone.", "The permittivities are PBEsol's, with its gap widened by 1.07 eV, as much as HSE06 widens it between PBEsol's edges. 1/ε∞ − 1/ε₀, together with the polar phonons' energy, sets how strongly those of long wavelength scatter. At shorter wavelengths the scattering keeps more of PBEsol's own screening.", "The Seebeck coefficient and the power factor are from a model with these carriers alone, in which the conductivity is a power of the energy, fitted to the Boltzmann equation's solution. The power factor is the highest within the doping that the model covers, at about 10¹⁹ per cm³. The model leaves out scattering by dopants, screening by their carriers, and phonon drag. In our tests on 19 samples of seven crystals, within the doping that it covers, it gave 0.3 to 1.4 times the measured Seebeck coefficients, and typically 0.8 times. It gave 1.2 to 6 times four measured power factors. With a third as many wavevectors the power factor is 72% higher, so it isn't converged and is probably too high.", "With PBEsol's own bands (conductivity mass 0.46 mₑ) and electronic permittivity (9.4), the mobility would be about the same. With a third as many wavevectors for the carriers, the mobility is 4% higher. That is for the mean. The coarser mesh gives principal values of 310, 590 and 1,300, so the mobility isn't converged in at least one direction. That coarser mesh, or one like it, gave the acoustic phonons' share and the values on PBEsol's own bands, which may be far off, so the share isn't among the values."]}, "run_times": {"this_property": ["ABINIT, PBEsol search for band valleys with its ground state (8 atoms, bands with spin–orbit coupling): 39 min on 32 vCPUs (AMD EPYC).", "ABINIT, PBEsol DFPT electron–phonon coupling with its ground state and iterative Boltzmann mobilities (8 atoms, 3×3×3 q-mesh, k-meshes up to 32×32×30 near the band edge, bands with spin–orbit coupling): 4.4 h on 60 vCPUs (AMD EPYC)."]}}